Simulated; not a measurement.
{"formula": "C33H33Fe3MoO3P3", "space_group": "R3", "property": "spin–orbit splittings at the band edges", "method": {"name": "r²SCAN with spin–orbit coupling", "program": "dft", "known_error": "In our tests on 11 semiconductors with no atom heavier than tellurium, r²SCAN's split-off energies were typically 5% under the measured ones (in Carrier and Wei, arXiv:cond-mat/0403409), while its gaps are usually too narrow, and its spin splittings have had only one test against measurement (Sakano et al., arXiv:1205.3005)."}, "notes": ["The bands, and so the gap, were made self-consistent with spin–orbit coupling, with no atom moved.", "Coordinates of k are in the reciprocal axes of the conventional cell.", "The remaining notes are on the crystal's structure and ground state.", "In a crystal of molecules, the gap in r²SCAN+rVV10 was typically 35 to 45% narrower than by G₀W₀ in our tests."], "structure": {"cell": {"a": 19.377, "c": 6.851}, "sites": [["Mo", "3a", 0, 0, 0.0054], ["Fe", "9b", 0.0441, 0.5227, 0.6486], ["H", "9b", 0.0055, 0.9183, 0.5763], ["H", "9b", 0.0089, 0.7208, 0.1342], ["H", "9b", 0.0433, 0.8671, 0.2549], ["H", "9b", 0.0451, 0.2461, 0.3097], ["H", "9b", 0.0531, 0.6197, 0.334], ["H", "9b", 0.0554, 0.3485, 0.8038], ["H", "9b", 0.1358, 0.402, 0.2144], ["H", "9b", 0.1432, 0.4651, 0.5303], ["H", "9b", 0.148, 0.7203, 0.1048], ["H", "9b", 0.174, 0.1288, 0.7836], ["H", "9b", 0.2074, 0.4045, 0.6903], ["C", "9b", 0.0201, 0.4371, 0.4458], ["C", "9b", 0.0353, 0.5992, 0.8371], ["C", "9b", 0.0482, 0.2295, 0.811], ["C", "9b", 0.0574, 0.4972, 0.9298], ["C", "9b", 0.0556, 0.5672, 0.3755], ["C", "9b", 0.0855, 0.8467, 0.2356], ["C", "9b", 0.0915, 0.0244, 0.1749], ["C", "9b", 0.1004, 0.8934, 0.7663], ["C", "9b", 0.1407, 0.7688, 0.1569], ["C", "9b", 0.1545, 0.3581, 0.2146], ["C", "9b", 0.1639, 0.3429, 0.7173], ["P", "9b", 0.0153, 0.9071, 0.7775], ["O", "9b", 0.1446, 0.0419, 0.2813]], "relaxed_in": "r²SCAN+rVV10", "starting_structure": "a measured one from the Crystallography Open Database"}, "values": {"r²SCAN_gap_without_the_coupling_eV": 3.05, "r²SCAN_gap_with_the_coupling_eV": 3.01, "valence_top_at": "near k = (0.17, 0.83, 0.08)", "conduction_bottom_at": "near k = (0, 0, 0.5)", "valence_spin_splitting_meV": 5, "valence_spin_splitting_coefficient_α_eV_Å": "under 0.05", "conduction_spin_splitting_meV": 3}, "ground_state": {"method": "r²SCAN+rVV10", "program": "dft", "energy_above_hull_meV_per_atom": 258, "magnetic_order": "none"}, "notes_on_the_results": {"notes": ["Without the coupling, neither edge is a threefold level that lies clear of the other bands, so no split-off energy is given.", "Spins at the valence edge: the band's two branches lie 5.3 meV apart. The edge lies 0.146 Å⁻¹ from the zone-boundary point k = (0.5, 0.5, 0), where time reversal makes them meet, and 2.9 meV higher than the band there. Near that point they have no splitting that is linear in k, or one with a coefficient under 0.05 eV Å. The fit gives about 0.040, which is too small to be resolved here.", "Spins at the conduction edge: the band's two branches lie 2.9 meV apart. The edge lies 0.187 Å⁻¹ from the zone-boundary point k = (0.5, 0, 0.5), where time reversal makes them meet, and 7.4 meV lower than the band there. That is more than the splitting, so the edge has been moved by something else, and no linear coefficient describes it."]}, "run_times": {"this_property": ["r²SCAN single point, 2 runs (76 atoms): 13 s (16 k-points) and 37 s (54 k-points) on 16 vCPUs (Intel Xeon).", "r²SCAN single point with band energies, 2 runs (76 atoms, 16 k-points): 36 s (bands at 34 k-points) and 54 s (bands at 38 k-points) on 16 vCPUs (Intel Xeon).", "r²SCAN+SOC single point with band energies (76 atoms, 16 k-points, with a search for the band edges over many further k-points): 2.0 min on 16 vCPUs (AMD EPYC).", "Together these used 70 vCPU-minutes."]}}